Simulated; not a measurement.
{"formula": "SrBiSe2F", "space_group": "P4/nmm", "property": "band gap", "method": {"name": "HSE06, without phonons or spin–orbit coupling, but for the values that name the coupling", "program": "dft", "known_error": "In our tests on 56 compounds of Tl, Pb or Bi, HSE06 without spin–orbit coupling missed the measured gap by 0.5 eV on average, and was usually too wide."}, "notes": ["HSE06's band edges were sought on its k-mesh, at points where the ground state's bands lie at or near their edges, and where its own levels pointed to a narrower gap. So a place that symmetry doesn't fix is usually taken from those bands, and is only rough.", "The change that spin–orbit coupling makes to the gap is from HSE06 made self-consistent with it.", "The gap with the coupling is the one to compare with measurement.", "In our tests on 16 gaps under 4 eV, HSE06 with the coupling was 0.2 eV narrower than measured on average, and it can be 1 eV narrower in an ionic crystal.", "Coordinates of k are in the reciprocal axes of the conventional cell.", "The remaining notes are on the crystal's structure and ground state.", "The ground state's two gaps alone don't show whether spin–orbit coupling has inverted the bands."], "caution": "Some of these results are doubtful; see the notes after them.", "structure": {"origin_choice": 2, "cell": {"a": 4.143, "c": 14.498}, "sites": [["Sr", "2c", 0.25, 0.25, 0.0959], ["Bi", "2c", 0.25, 0.25, 0.6334], ["Se", "2c", 0.25, 0.25, 0.396], ["Se", "2c", 0.25, 0.25, 0.8141], ["F", "2a", 0.75, 0.25, 0]], "relaxed_in": "r²SCAN+rVV10", "starting_structure": "a calculated one, made by putting other elements into a structure from the Materials Project or the Crystallography Open Database and relaxing it with the learned potential PET-OMat"}, "values": {"band_gap_eV": 1.0, "gap_type": "direct", "valence_top_at": "near k = (0.48, 0, 0.01)", "conduction_bottom_at": "near k = (0.48, 0, 0.01)", "least_direct_gap_eV": 1.0, "band_gap_with_spin_orbit_eV": 0.47, "least_direct_gap_with_spin_orbit_eV": 0.47}, "ground_state": {"method": "r²SCAN+rVV10", "program": "dft", "energy_above_hull_meV_per_atom": 7, "band_gap_eV": 0.84, "band_gap_with_spin_orbit_eV": 0.36, "magnetic_order": "none"}, "notes_on_the_results": {"notes": ["In so narrow a gap the coupling may have inverted the bands, which this calculation doesn't check."]}, "run_times": {"this_property": ["HSE06 single point with band energies, 2 runs (10 atoms): 25 s (50 k-points, bands at 5 k-points) and 43 s (98 k-points, bands at 4 k-points) on 16 vCPUs (AMD EPYC).", "HSE06+SOC single point with band energies (10 atoms, 50 k-points, bands at 1 k-point): 1.9 min on 32 vCPUs (AMD EPYC).", "Together these used 80 vCPU-minutes."]}}